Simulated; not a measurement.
{"formula": "TbVO4", "space_group": "I4_1/amd", "property": "relaxed structure and ground state", "method": {"name": "RPBE", "program": "our DFT code", "in_general": "The crystal is relaxed with density functional theory in our DFT code, a plane-wave PAW code, using RPBE, a GGA functional, with spin. DFT starts from a learned potential's guess (PET-MAD or PET-OMat) where that lies near the starting structure, and from the starting structure too where the guess goes far. A few collinear magnetic orders are tried wherever a moment survives, and the relaxation keeps the starting symmetry unless such an order lowers it. All this is at 0 K, for perfectly ordered crystals, without zero-point energy, spin–orbit coupling, a Hubbard U or long-range dispersion forces.", "caveats": ["Holding 4f in the core can leave false steps in formation energy against La and Lu, which keep it in the valence. We haven't measured them in RPBE. A frozen 4f shell overstates the lanthanides' contraction. In our r²SCAN tests against measured cells, insulators' volumes were typically 2% too large with Pr or Nd and 1 to 2% too small with Dy to Tm, against 0.5% too large with Y, La or Lu.", "Tb's filled 4f level can really lie above the anions' bands, and narrow the gap greatly. Tb₂O₃'s measured optical gap is 3.8 eV (quoted by Gillen et al., arXiv:1208.0503), while in our test HSE06 gave 5.1 with that shell frozen.", "Our PAW files hold the 4f electrons of Tb in the core, as those of a trivalent ion, so its 4f moments and levels are left out unless a method treats that shell by name."]}, "notes": ["Tb is calculated as trivalent, with its 4f electrons held in the core, so their moment and levels are left out. Its PAW file is pslibrary's, regenerated by Quantum ESPRESSO 7.5's atomic code with an added f projector that was set by agreement with VASP.", "Holding 4f in the core can leave false steps in formation energy against La and Lu, which keep it in the valence. We haven't measured them in RPBE. A frozen 4f shell overstates the lanthanides' contraction. In our r²SCAN tests against measured cells, insulators' volumes were typically 2% too large with Pr or Nd and 1 to 2% too small with Dy to Tm, against 0.5% too large with Y, La or Lu. Tb's filled 4f level can really lie above the anions' bands, and narrow the gap greatly. Tb₂O₃'s measured optical gap is 3.8 eV (quoted by Gillen et al., arXiv:1208.0503), while in our test HSE06 gave 5.1 with that shell frozen."], "values": {"volume_Å3_per_atom": 14.19, "density_g_per_cm3": 5.34, "formation_energy_eV_per_atom": -2.906, "band_gap_eV": 2.93, "least_direct_gap_eV": 2.93, "magnetic_order_without_4f_moments": "none"}, "structure": {"origin_choice": 2, "cell": {"a": 7.309, "c": 6.375}, "sites": [["Tb", "4a", 0, 0.75, 0.125], ["V", "4b", 0, 0.25, 0.375], ["O", "16h", 0, 0.0679, 0.2021]], "relaxed_in": "RPBE", "starting_structure": "a measured one from the Crystallography Open Database", "before_relaxation": {"space_group": "I4_1/amd", "origin_choice": 2, "cell": {"a": 7.177, "c": 6.329}, "sites": [["Tb", "4a", 0, 0.75, 0.125], ["V", "4b", 0, 0.25, 0.375], ["O", "16h", 0, 0.065, 0.201]]}}, "measured": ["Measured at an unlisted temperature: a = 7.177 Å and c = 6.329 Å (Fuess and Kallel, Journal of Solid State Chemistry 5, 11, 1972; COD 1526059). The relaxed volume is 4.5% larger. In the measured cell, the relaxed fractional coordinates put every atom within 0.03 Å of its measured place."], "notes_on_the_results": {"notes": ["Relaxed TbVO₄: space group I4_1/amd, 12 atoms in the primitive cell, 14.19 Å³ per atom, 5.34 g/cm³", "Neighbours: Tb has 8 O (4 at 2.37 and 4 at 2.47 Å) [distorted TbO₈ triangular dodecahedron]. V has 4 O at 1.73 Å [VO₄ tetrahedron, angles 101 to 114°]. O has 1 V at 1.73 Å and 2 Tb at 2.37 and 2.47 Å. The shortest Tb–V distance is 3.19 Å, Tb–Tb 3.99 Å and V–V 3.99 Å.", "Formation energy: −2.906 eV per atom, from hcp Tb (space group P6_3/mmc), bcc V (space group Im-3m) and O₂ molecules.", "Magnetism: no moments survive from a start with parallel spins. Tb's 4f moment is left out, since its 4f electrons are held in the core.", "Band gap (RPBE): 2.93 eV, direct, at Γ."]}, "run_times": {"this_calculation": ["Our DFT code, RPBE single point, 2 runs (12 atoms): 7 s (6×6×6 k-mesh) and 15 s (4×4×4 k-mesh, spin-polarised) on 4 vCPUs.", "Our DFT code, RPBE relaxation (12 atoms, 4×4×4 k-mesh, 7 steps): 11 s on 4 vCPUs (AMD EPYC).", "Our DFT code, RPBE single point with band energies, 2 runs (12 atoms, 4×4×4 k-mesh): 2 s (bands at 9 k-points) and 5 s (bands at 60 k-points) on 4 vCPUs (AMD EPYC).", "Together these used 2.7 vCPU-minutes."]}}